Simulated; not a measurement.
{"formula": "CdNiSnO4", "space_group": "Imma", "property": "altermagnetism and spin splitting", "method": {"name": "r²SCAN+U (U = 2.4 eV on Ni)", "program": "dft", "known_error": "Its classing of a given order agreed with a second analysis for all 137 antiferromagnets in our tests, so it is as sure as the calculated order and structure."}, "notes": ["The values leave out spin–orbit coupling.", "The remaining notes are on the crystal's structure and ground state.", "In our tests on oxides of divalent Mn or Ni, the gap in r²SCAN with a U was mostly too narrow, by up to 1.8 eV.", "r²SCAN+U can choose the wrong magnetic order, or give one to a crystal that really has none."], "values": {"is_altermagnet": false, "largest_spin_moment_within_a_sphere_μB": 1.7, "best_other_order_less_best_altermagnet_meV_per_magnetic_atom": -8.1}, "structure": {"cell": {"a": 6.232, "b": 6.38, "c": 8.86}, "sites": [["Cd", "4e", 0, 0.25, 0.638], ["Ni", "4c", 0.25, 0.25, 0.25], ["Sn", "4a", 0, 0, 0], ["O", "8h", 0, 0.0332, 0.2287], ["O", "8i", 0.2196, 0.25, 0.0091]], "relaxed_in": "r²SCAN+U (U = 2.4 eV on Ni)", "starting_structure": "a calculated one from the Alexandria database"}, "ground_state": {"method": "r²SCAN+U", "program": "dft", "energy_above_hull_meV_per_atom": 0, "magnetic_order": "antiferromagnetic"}, "notes_on_the_results": {"notes": ["In the calculated order, spins are parallel out to 3.12 Å, and opposed in all of the Ni–Ni pairs at 5.46 Å and in none at 6.23 Å. The real crystal's pattern can be another.", "It isn't an altermagnet, since a translation takes one spin's atoms to the other's, which makes the two spins' bands the same at every k-point. Of the orders that were searched, the best altermagnet lies 8.1 meV per Ni higher. That compares the best order of each sort on the structure and k-points of the search's rougher runs, and so leaves out what each gains by relaxing."]}}